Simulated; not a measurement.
{"formula": "Ge5Si11", "space_group": "Cm", "property": "lattice thermal conductivity", "of": {"temperature_K": 300}, "method": {"name": "the phonons' Boltzmann equation with three-phonon, four-phonon and isotope scattering, and wave-like tunnelling between branches, on forces from r²SCAN", "program": "The DFT code, phono3py 4.13 and FourPhonon 1.3, with our own scripts for the force constants", "known_error": "Our test against measurement left out runs that failed such a check."}, "notes": ["Ge and Si are ordered here on sites with like surroundings, over which a real sample may mix them at random. The conductivity is the ordered model's. Scattering by disorder is left out, so the disordered alloy's may be several times lower, above all where it mixes unlike masses.", "This cell is nearly made up of copies of a smaller one, whose branches it folds together, so tunnelling's share isn't settled. In our test, on structures that a learned potential relaxed and with its forces, practically pure MgO, Si and AlN in cells of 16 to 64 atoms got 11 to 25% less conductivity than in their own cells, and up to 22% of it counted as tunnelling, against under 1%.", "An element's sites are numbered in the order in which the structure lists them.", "Wavevectors q are in the reciprocal axes of the conventional cell."], "caution": "Some of these results are doubtful; see the notes after them.", "values": {"conductivity_W_per_m_K": null}, "structure": {"cell": {"a": 27.809, "b": 3.895, "c": 13.492, "beta": 113.83}, "sites": [["Ge", "2a", 0, 0, 0], ["Ge", "2a", 0.028, 0, 0.3565], ["Ge", "2a", 0.1241, 0, 0.4375], ["Ge", "2a", 0.4036, 0, 0.1725], ["Ge", "2a", 0.528, 0, 0.6073], ["Ge", "2a", 0.6534, 0, 0.0443], ["Ge", "2a", 0.7478, 0, 0.6263], ["Ge", "2a", 0.7795, 0, 0.4808], ["Ge", "2a", 0.8702, 0, 0.0582], ["Ge", "2a", 0.9038, 0, 0.9169], ["Si", "2a", 0.0295, 0, 0.8557], ["Si", "2a", 0.1222, 0, 0.9321], ["Si", "2a", 0.1537, 0, 0.7935], ["Si", "2a", 0.1549, 0, 0.2944], ["Si", "2a", 0.2475, 0, 0.3697], ["Si", "2a", 0.2467, 0, 0.8731], ["Si", "2a", 0.279, 0, 0.2312], ["Si", "2a", 0.2797, 0, 0.7366], ["Si", "2a", 0.372, 0, 0.3137], ["Si", "2a", 0.3721, 0, 0.8071], ["Si", "2a", 0.4039, 0, 0.6694], ["Si", "2a", 0.497, 0, 0.7498], ["Si", "2a", 0.4976, 0, 0.2463], ["Si", "2a", 0.5304, 0, 0.1109], ["Si", "2a", 0.623, 0, 0.1881], ["Si", "2a", 0.6228, 0, 0.6863], ["Si", "2a", 0.6539, 0, 0.5482], ["Si", "2a", 0.7482, 0, 0.1236], ["Si", "2a", 0.7762, 0, 0.9805], ["Si", "2a", 0.8741, 0, 0.5619], ["Si", "2a", 0.9033, 0, 0.4206], ["Si", "2a", 0.9959, 0, 0.4966]], "relaxed_in": "r²SCAN", "starting_structure": "a calculated one from the Open Quantum Materials Database"}, "ground_state": {"method": "r²SCAN", "program": "dft", "energy_above_hull_meV_per_atom": 7, "magnetic_order": "none"}, "notes_on_the_results": {"notes": ["The conductivity isn't settled, since the mesh of phonons is too coarse for it.", "The solution itself came to 35.2 W/(m K), as a mean over directions. That and the figures below may be far off, and count as no values. The force constants were fitted to the forces in 142 randomly displaced supercells, with Born charges found by perturbation theory with r²SCAN.", "By direction, the solution came to 29.4 W/(m K) along a, 45.0 along b and 31.4 along c.", "The heat capacity is 1.65 MJ/(m³ K). In displacements as large as classical thermal motion's, the cubic forces are 14% of the harmonic ones. The strongest bonds set that figure, which says little of a loosely held atom. Over all the modes, most of which carry little heat, the phonons' widths are on average 0.3% of their frequencies. Four-phonon collisions make 5% of the scattering of those that carry the heat.", "Half of the heat is carried by phonons below 56 cm⁻¹, and nine tenths below 142, in a spectrum that reaches 501. Half is carried by free paths of over 560 nm, in modes that hold 0.45% of the heat capacity. Half is carried by phonons that are faster than 3.6 km/s, and half by those that live longer than 140 ps. These medians follow whichever modes still carry the heat, so more scattering can raise them.", "By frequency, in steps of 20 cm⁻¹ from zero, the shares of the heat are 7, 19, 27, 23, 7, 4, 2, 4, 2 and 2%, with 3% above 200. By branch, counted from the lowest at each wavevector, the first 6 carry 34, 23, 14, 4, 2 and 2%, and the other 90 together 21%.", "These are the 8 modes with the largest shares of the heat on this mesh of 162 wavevectors, each with its number of equivalent wavevectors, its frequency, speed and lifetime, and their joint share: branch 1 at q = (0, 1/9, 0), ×2, 34 cm⁻¹, 3.5 km/s, 610 ps, 4.1%; branch 1 at q = (1/3, 0, −1/3), ×2, 32 cm⁻¹, 3.8 km/s, 560 ps, 3.8%; branch 2 at q = (1/3, 0, 0), ×2, 18 cm⁻¹, 4.0 km/s, 1,200 ps, 3.5%; branch 1 at q = (1/3, 1/9, 0), ×4, 42 cm⁻¹, 4.1 km/s, 240 ps, 3.5%; branch 1 at q = (1/3, 0, 0), ×2, 17 cm⁻¹, 4.0 km/s, 1,200 ps, 3.5%; branch 1 at q = (1/3, 1/9, −1/3), ×4, 48 cm⁻¹, 3.7 km/s, 240 ps, 2.5%; branch 2 at q = (1/3, 1/9, 0), ×4, 46 cm⁻¹, 4.3 km/s, 150 ps, 2.5%; branch 2 at q = (1/3, 0, −1/3), ×2, 34 cm⁻¹, 3.9 km/s, 330 ps, 2.3%. The modes nearest Γ also stand for the longer waves that the mesh misses, so their shares, and those of the lowest frequencies, depend on the mesh.", "It would be 5% higher without four-phonon scattering, 10% higher with one isotope of each element, and the same by relaxation times, which treat every collision as resisting the flow. Tunnelling between modes gives under 0.5% of it. Our own correction for the longest sound waves, which phono3py's mesh samples poorly, gives 16% of the conductivity. In grains of 100 nm, whose walls scatter every phonon, it is 9.29 W/(m K), or 26% as much. Of the heat in those grains, tunnelling aside, half is carried below 102 cm⁻¹ and nine tenths below 204, and the lowest three branches carry 29%. With tunnelling, the conductivity within such a grain is 5.13 W/(m K) along a, 16.9 along b and 5.89 along c.", "By the fitted force constants, the lowest optical mode at Γ is 69 cm⁻¹, moving the atoms mostly along b, with 88% of its kinetic energy on Ge (35% on Ge9 and 35% on Ge4) and 12% on Si; and the lowest mode of the waves that double the cell, at the zone-boundary point q = (1, 0, 0), is 47 cm⁻¹, moving the atoms mostly along b, with 68% of its kinetic energy on Ge (15% on Ge4 and 14% on Ge9) and 32% on Si. A mode can be low because its atoms are heavy, so these shares needn't show which atom is held most loosely.", "A separate calculation of its harmonic spectrum, by frozen waves, found no imaginary mode at its own wavevectors.", "The remaining notes are on the crystal's structure and ground state.", "At its size, the gap in r²SCAN is typically 20 to 40% too narrow, by our tests, and can be under half the real one."]}, "run_times": {"this_property": ["Drawing of randomly displaced supercells: 5 s on 4 vCPUs (AMD EPYC).", "r²SCAN single point, 146 runs: from 16 s (128 atoms, 2 k-points) to 2.4 min (160 atoms, 2×2×2 k-mesh) on 16 vCPUs (Intel Xeon), summing to 1.7 h.", "r²SCAN DFPT permittivity and Born charges with their ground state (32 atoms, 80 k-points, further k-points of its own for the field's response): 6.1 min on 16 vCPUs (AMD EPYC).", "phono3py and FourPhonon, phonon Boltzmann transport with three-phonon scattering and randomly sampled four-phonon processes, after a fit of force constants to given forces (32 atoms, 162 three-phonon q-points): 26 min on 32 vCPUs (AMD EPYC).", "Together these used 43 vCPU-hours."]}}